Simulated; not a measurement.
{"material": "P6₃/mcm Sc₅Ge₃(10-10) on Fm-3m Al(100)", "family": "joints between two conductors", "design": {"substrate": "Al", "film": "Sc5Ge3", "fit": 1}, "method": "One abrupt interface between two stoichiometric slabs in vacuum, at 0 K, with the film strained to the substrate. Indices are on the axes of each space group's standard setting. Each crystal was relaxed beforehand in r²SCAN+rVV10 in VASP. The learned potential PET-MAD ranked its faces and endings, and with D3 chose the arrangement, and but for magnetic metals and some other magnets set the film's thinning and inner displacements and each slab's far face, which DFT holds as they are. r²SCAN+rVV10 in our DFT code (PAW, 480 eV, dipole correction) relaxed up to 6 Å on each side of the interface, and the same atoms of each slab alone, for up to three pairs of endings. The values are those of the pair with the highest work of separation less the cost of its two cuts, which is the potential's less what the bare slabs gain in DFT.", "check_against_measurements": {"summary": "The works were compared with published values for 30 pairs. The 6 pairs of solid elements, whose values rest on estimated surface energies, were 0.27 J/m² off (root mean square), but the 24 of a metal on a carbide, nitride or boride, mostly measured as liquid drops and then raised by 28% (the median by which the solid metals' calculated surface energies exceed their liquids' measured surface tensions), were 1.3 J/m² too high on average, and their differences hardly beat predicting none (1.15 against 1.26 J/m²). The work functions of 41 faces, nearly all of elements, were 0.31 eV off, and 0.11 eV too low on average. Works between other compounds, and the distance, are unchecked. About a fifth of the library was added after this comparison: most of its magnets, ordered alloys and semimetals, every crystal of over 24 atoms, and those with Pr, Nd or a noble gas.", "properties": {"work of separation": {"bar": "missed, with an error in a change of 1.18 J/m², against a bar of 0.45 and 1.44 for predicting no change", "least_change_taken_as_resolved": "1.45 J/m²"}, "contact potential": {"bar": "missed, with an error in a change of 0.41 eV, against a bar of 0.30 and 0.82 for predicting no change", "least_change_taken_as_resolved": "0.45 eV"}}}, "warnings": ["Nothing tests how far the two crystals would react in time, or whether this interface could be grown. Other faces, endings or oxygen contents can give very different values."], "caution": "Some of these results are doubtful; see the notes after them.", "substrate": {"formula": "Al", "space_group": "Fm-3m", "lattice_lengths_A": [3.978, 3.978, 3.978], "face": "(100)", "cells_in_the_ending": 1, "outer_planes_before_relaxing": "Al, Al at 2.0 Å", "bare_work_function_eV": 4.29}, "film": {"formula": "Sc5Ge3", "space_group": "P6_3/mcm", "lattice_lengths_A": [7.926, 7.926, 5.889], "face": "(10-10)", "cells_in_the_ending": 1, "outer_planes_before_relaxing": "Sc₂, Sc₂ at 0.6 Å, Ge₂ at 1.0 Å, Ge₂ at 2.5 Å", "on_the_relaxed_bare_face": "each element's outermost atom lies at a depth of 0.0 Å for Sc and 0.7 Å for Ge", "note": "The lattice lengths are the unstrained crystal's, and the bare levels the strained film's.", "bare_work_function_eV": 3.17}, "fit": "2 cells of Sc₅Ge₃(10-10) on 12 of Al(100), with [1-210] along [010], in 94.9 Å² and 136 atoms; the film is strained by +1.3% and +0.4% in the plane and −0.2% along its normal", "values": {"work_of_separation_J_per_m2": 2.47, "shortest_distance_across_A": 2.56, "contact_potential_eV": -1.13}, "standard_errors": {}, "definitions": {"work_of_separation_J_per_m2": "The energy to part the interface into two relaxed slabs, with the film still strained.", "shortest_distance_across_A": "The shortest distance between an atom of the substrate and one of the film.", "contact_potential_eV": "The film's work function less the substrate's, on the bare faces that join."}, "search": ["the learned potential PET-MAD, with D3's dispersion, relaxed 30 placings of 3 pairs of endings, and has a work of separation of 2.69 J/m² for this one", "Sc₅Ge₃ ends, before relaxing and in one cell of its face, in Sc₂, Sc₂ at 0.6 Å, Ge₂ at 1.0 Å, Ge₂ at 2.5 Å"], "other_endings": ["in the same DFT with Sc₅Ge₃ ending in Ge₂, Sc₂ at 0.4 Å, Sc₂ at 1.0 Å, Sc₂Ge₂ at 2.7 Å, which ranks 0.36 J/m² behind: contact potential +0.30 eV and work of separation 2.07 J/m², with a bare work function of 4.59 eV for Sc₅Ge₃ and Ge–Al nearest across (its joined cell's furthest atom, of Al, moved 0.76 Å)", "in the same DFT with Sc₅Ge₃ ending in Sc₂Ge₂, Sc₂ at 1.7 Å, Sc₂ at 2.3 Å, Ge₂ at 2.7 Å, which ranks 0.58 J/m² behind: contact potential −0.98 eV and work of separation 1.89 J/m², with a bare work function of 3.31 eV for Sc₅Ge₃ and Ge–Al nearest across (its joined cell's furthest atom, of Al, moved 1.31 Å; less sure, for a rearranged joined cell)"], "bonding": "shortest distance across 2.56 Å (Ge–Al, the film's atom first); contacts within 1.17 times their covalent radii and 0.7 Å of both atoms' shortest: Ge–Al 4.2 per nm² at 2.56–2.68 Å, Sc–Al 29.5 per nm² at 2.73–3.29 Å", "structure": {"cell_A": [[-5.625, 5.625, 0.0], [-8.438, -8.438, 0.0], [0.0, 0.0, 38.4]], "symbols": "Al Al Al Al Al Al Al Al Al Al Al Al Al Al Al Al Al Al Al Al Al Al Al Al Al Al Al Al Al Al Al Al Al Al Al Al Al Al Al Al Al Al Al Al Al Al Al Al Al Al Al Al Al Al Al Al Al Al Al Al Al Al Al Al Al Al Al Al Al Al Al Al Sc Sc Ge Ge Sc Sc Sc Sc Ge Ge Ge Ge Sc Sc Sc Sc Sc Sc Ge Ge Sc Sc Sc Sc Ge Ge Ge Ge Sc Sc Sc Sc Sc Sc Ge Ge Sc Sc Sc Sc Ge Ge Ge Ge Sc Sc Sc Sc Sc Sc Ge Ge Sc Sc Sc Sc Ge Ge Ge Ge Sc Sc Sc Sc", "substrate_atoms": 72, "positions_from_the_learned_potential_A": [[-9.85, -1.41, 7.07], [-11.25, -2.81, 9.1], [-9.84, -1.41, 11.11], [-11.23, -2.85, 13.11], [-9.89, -1.32, 15.05], [-11.41, -2.99, 16.79], [-7.03, -4.22, 7.07], [-8.44, -5.63, 9.1], [-7.03, -4.22, 11.11], [-8.43, -5.61, 13.08], [-7.01, -4.27, 15.26], [-7.38, -6.39, 17.46], [-7.03, -1.41, 7.07], [-8.44, -2.81, 9.1], [-7.03, -1.41, 11.11], [-8.41, -2.81, 13.15], [-7.02, -1.38, 15.09], [-8.63, -2.55, 16.99], [-7.03, 1.4, 7.07], [-8.44, -0.0, 9.1], [-7.03, 1.41, 11.11], [-8.47, -0.0, 13.08], [-7.01, 1.44, 14.87], [-7.74, 0.32, 17.07], [-9.85, 1.4, 7.07], [-5.63, -5.63, 9.1], [-4.22, -4.22, 11.11], [-5.63, -5.57, 13.14], [-9.81, 1.44, 15.33], [-10.31, 0.17, 17.84], [-4.22, -1.41, 7.07], [-5.63, -2.81, 9.1], [-4.22, -1.41, 11.11], [-5.62, -2.82, 13.18], [-4.27, -1.41, 15.25], [-5.87, -2.84, 17.33], [-4.22, 1.4, 7.07], [-5.63, -0.0, 9.1], [-4.22, 1.41, 11.11], [-5.58, -0.0, 13.12], [-4.12, 1.31, 15.24], [-4.95, -0.12, 17.89], [-4.22, 4.22, 7.07], [-5.63, 2.81, 9.1], [-4.22, 4.22, 11.11], [-5.62, 2.82, 13.04], [-4.36, 4.08, 15.08], [-5.77, 2.48, 16.96], [-7.03, 4.22, 7.07], [-2.82, -2.81, 9.1], [-1.41, -1.41, 11.11], [-2.85, -2.77, 13.16], [-1.48, -1.31, 15.28], [-2.94, -2.24, 17.45], [-1.41, 1.4, 7.07], [-2.82, -0.0, 9.1], [-1.41, 1.41, 11.11], [-2.8, -0.01, 13.17], [-9.77, -6.97, 15.11], [-2.23, 0.84, 17.48], [-9.85, -4.22, 7.07], [-2.82, 2.81, 9.1], [-9.84, -4.22, 11.11], [-2.83, 2.78, 13.15], [-9.8, -4.24, 15.07], [-9.68, -4.87, 17.86], [-12.66, -1.41, 7.07], [-0.0, -0.0, 9.1], [-7.03, -7.03, 11.11], [-5.64, 5.6, 13.14], [-12.65, -1.42, 14.96], [-5.56, 4.98, 17.92], [-5.92, 4.96, 31.33], [-9.06, -4.55, 31.33], [-2.2, 1.24, 31.22], [-7.16, -6.47, 31.23], [-3.64, 2.67, 29.61], [-11.34, -2.28, 29.61], [-6.79, -4.73, 28.99], [-8.9, -6.83, 28.99], [-9.56, -4.06, 28.67], [-5.42, 4.46, 28.68], [-2.62, 1.66, 27.14], [-12.36, -1.26, 27.14], [-9.6, -1.91, 26.75], [-11.71, -4.02, 26.74], [-8.52, -5.1, 26.13], [-0.84, -0.13, 26.13], [-2.87, 1.91, 24.48], [-12.11, -1.51, 24.48], [-4.93, 3.96, 24.48], [-10.05, -3.56, 24.48], [-0.84, -0.11, 22.84], [-8.51, -5.1, 22.83], [-9.59, -1.92, 22.2], [-11.7, -4.02, 22.21], [-12.36, -1.22, 21.8], [-2.62, 1.67, 21.78], [-5.41, 4.46, 20.43], [-9.55, -4.06, 20.39], [-6.85, -4.66, 19.77], [-8.95, -6.84, 19.89], [-11.36, -2.24, 19.41], [-3.74, 2.62, 19.25], [-10.14, 0.74, 31.33], [-4.84, -0.33, 31.33], [-6.42, -2.98, 31.22], [-2.94, -2.25, 31.23], [-7.86, -1.55, 29.61], [-7.13, 1.94, 29.61], [-2.57, -0.51, 28.99], [-4.68, -2.61, 28.99], [-5.34, 0.16, 28.67], [-9.64, 0.24, 28.68], [-6.84, -2.56, 27.14], [-8.14, 2.96, 27.14], [-5.38, 2.31, 26.75], [-7.49, 0.2, 26.74], [-4.3, -0.88, 26.13], [-5.06, -4.35, 26.13], [-7.08, -2.31, 24.48], [-7.9, 2.71, 24.48], [-9.15, -0.26, 24.48], [-5.83, 0.66, 24.48], [-5.08, -4.37, 22.82], [-4.29, -0.91, 22.86], [-5.37, 2.31, 22.23], [-7.5, 0.2, 22.23], [-8.14, 2.95, 21.83], [-6.82, -2.58, 21.8], [-9.66, 0.24, 20.38], [-5.3, 0.13, 20.44], [-2.55, -0.55, 19.95], [-4.63, -2.65, 19.91], [-7.06, 1.93, 19.43], [-7.68, -1.41, 19.39]], "relaxed_positions_A": [[-9.85, -1.41, 7.07], [-11.25, -2.81, 9.1], [-9.84, -1.41, 11.11], [-11.23, -2.83, 13.08], [-9.88, -1.33, 15.06], [-11.4, -2.98, 16.83], [-7.03, -4.22, 7.07], [-8.44, -5.63, 9.1], [-7.03, -4.22, 11.11], [-8.42, -5.61, 13.08], [-7.03, -4.27, 15.28], [-7.36, -6.4, 17.49], [-7.03, -1.41, 7.07], [-8.44, -2.81, 9.1], [-7.03, -1.41, 11.11], [-8.42, -2.81, 13.11], [-7.04, -1.39, 15.08], [-8.64, -2.56, 17.01], [-7.03, 1.4, 7.07], [-8.44, -0.0, 9.1], [-7.03, 1.41, 11.11], [-8.47, -0.01, 13.07], [-7.0, 1.43, 14.88], [-7.75, 0.3, 17.07], [-9.85, 1.4, 7.07], [-5.63, -5.63, 9.1], [-4.22, -4.22, 11.11], [-5.62, -5.57, 13.13], [-9.81, 1.43, 15.36], [-10.31, 0.17, 17.87], [-4.22, -1.41, 7.07], [-5.63, -2.81, 9.1], [-4.22, -1.41, 11.11], [-5.62, -2.82, 13.16], [-4.28, -1.41, 15.26], [-5.86, -2.83, 17.34], [-4.22, 1.4, 7.07], [-5.63, -0.0, 9.1], [-4.22, 1.41, 11.11], [-5.6, 0.0, 13.1], [-4.13, 1.31, 15.29], [-4.93, -0.09, 17.93], [-4.22, 4.22, 7.07], [-5.63, 2.81, 9.1], [-4.22, 4.22, 11.11], [-5.62, 2.82, 13.05], [-4.33, 4.08, 15.12], [-5.78, 2.51, 16.98], [-7.03, 4.22, 7.07], [-2.82, -2.81, 9.1], [-1.41, -1.41, 11.11], [-2.85, -2.78, 13.14], [-1.48, -1.29, 15.31], [-2.96, -2.24, 17.47], [-1.41, 1.4, 7.07], [-2.82, -0.0, 9.1], [-1.41, 1.41, 11.11], [-2.81, -0.01, 13.16], [-9.78, -6.95, 15.12], [-2.21, 0.81, 17.49], [-9.85, -4.22, 7.07], [-2.82, 2.81, 9.1], [-9.84, -4.22, 11.11], [-2.83, 2.78, 13.15], [-9.83, -4.22, 15.09], [-9.67, -4.9, 17.89], [-12.66, -1.41, 7.07], [-0.0, -0.0, 9.1], [-7.03, -7.03, 11.11], [-5.63, 5.6, 13.13], [-12.66, -1.43, 14.97], [-5.53, 5.0, 17.98], [-5.92, 4.95, 31.4], [-9.06, -4.56, 31.39], [-2.2, 1.23, 31.29], [-7.16, -6.48, 31.3], [-3.64, 2.66, 29.68], [-11.35, -2.29, 29.68], [-6.79, -4.74, 29.06], [-8.9, -6.84, 29.06], [-9.56, -4.07, 28.74], [-5.42, 4.45, 28.75], [-2.62, 1.65, 27.21], [-12.36, -1.27, 27.21], [-9.6, -1.92, 26.82], [-11.71, -4.03, 26.81], [-8.52, -5.11, 26.19], [-0.84, -0.14, 26.2], [-2.87, 1.9, 24.55], [-12.12, -1.52, 24.54], [-4.93, 3.95, 24.55], [-10.05, -3.57, 24.54], [-0.84, -0.12, 22.88], [-8.52, -5.11, 22.87], [-9.58, -1.94, 22.26], [-11.7, -4.03, 22.28], [-12.35, -1.23, 21.85], [-2.63, 1.65, 21.83], [-5.41, 4.44, 20.47], [-9.57, -4.09, 20.43], [-6.86, -4.64, 19.79], [-8.93, -6.84, 19.95], [-11.32, -2.25, 19.46], [-3.74, 2.63, 19.27], [-10.14, 0.73, 31.4], [-4.84, -0.34, 31.39], [-6.42, -2.99, 31.29], [-2.94, -2.26, 31.3], [-7.86, -1.56, 29.68], [-7.13, 1.93, 29.68], [-2.57, -0.52, 29.06], [-4.68, -2.62, 29.06], [-5.34, 0.15, 28.74], [-9.64, 0.23, 28.75], [-6.84, -2.57, 27.21], [-8.14, 2.95, 27.21], [-5.38, 2.3, 26.82], [-7.49, 0.19, 26.81], [-4.3, -0.89, 26.19], [-5.06, -4.36, 26.2], [-7.09, -2.32, 24.55], [-7.9, 2.7, 24.54], [-9.15, -0.27, 24.55], [-5.83, 0.65, 24.54], [-5.08, -4.38, 22.87], [-4.3, -0.91, 22.9], [-5.38, 2.3, 22.29], [-7.5, 0.2, 22.28], [-8.14, 2.95, 21.88], [-6.83, -2.58, 21.84], [-9.66, 0.22, 20.42], [-5.31, 0.13, 20.49], [-2.56, -0.55, 19.98], [-4.62, -2.66, 19.96], [-7.07, 1.91, 19.46], [-7.71, -1.42, 19.42]], "largest_force_eV_per_A": 0.015}, "notes_on_the_results": {"warnings": ["The joined cell has rearranged, moving an atom of Al in Al by 1.9 Å, and another search could end elsewhere."]}, "run_times": ["structure search with the learned potential PET-MAD and D3 (136 atoms): 195 s on 16 vCPUs (Intel Xeon).", "r²SCAN+rVV10 relaxation of a slab in our DFT code, 7 runs (64 to 136 atoms): 41 to 259 s each on 16 vCPUs (AMD EPYC).", "r²SCAN+rVV10 single point of a slab in our DFT code, 7 runs (64 to 136 atoms): 41 to 291 s each on 16 vCPUs (AMD EPYC, Intel Xeon)."]}